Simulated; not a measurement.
{"fragment": "Ti(CH3)", "formula": "TiCH3", "face": "γ-TiAl(110)", "about": "Part of a network of reactions for the thermal atomic layer deposition of TiAl on itself. The slab was cut from the crystal at rev-vdW-DF2's lattice (a = 2.808, c = 4.064 Å), and is 8.4 Å thick, with its lowest 57% of atoms held and Al outermost. Its indices are those of the usual four-atom cell, whose a is √2 times that one. In rev-vdW-DF2 it had the lowest surface energy, by only 1 to 3%, of 8 endings of 5 low-index faces that aren't polar, each in its smallest cell, at chemical potentials midway between those of the film's equilibria with its two neighbouring solids. In rev-vdW-DF2's tests of this slab with Cl, CO and an adatom, a finer k-mesh than the energies' moved an energy of adsorption by up to 0.02 eV (1.3%), a wider cell (where the site was the same) by 0.02 eV (1.4%), and more held layers by 0.09 eV (6.0%), where the percentages are of those energies' mean size. The film is taken to be this form of the crystal, though it may grow in another, or be amorphous. The clean slab has no moment in rev-vdW-DF2, but r²SCAN+rVV10 has a magnetic state that is 5 meV an atom lower, which isn't used.", "method": "Plane-wave PAW DFT. rev-vdW-DF2 made the structures and vibrations, from starts that learned potentials proposed, and r²SCAN+rVV10, optB88-vdW and RPBE are single points on those structures. optB88-vdW is close kin to rev-vdW-DF2, so their agreement shows little, and RPBE has no dispersion, so it binds large fragments too weakly. A star marks what is adsorbed. Each fragment is alone in its cell on a clean face, where a film that grows is crowded and rough. Energies are electronic, with no zero-point energy unless they say so. The slab is Al48Ti36, with its lowest 48 atoms held, in a cell of 1.37 nm² by 25 Å, with a dipole correction. Its k-mesh is 2×2 shifted for structures and 3×3 for energies, which are extrapolated from a Gaussian smearing of 0.2 eV. Each energy had a search for lower electronic states. rev-vdW-DF2's also tested for a magnet, and the other methods have spin only where it found one. Free molecules and solids were relaxed in rev-vdW-DF2 too, in cells and meshes of their own, and each method has one cutoff for them and the slab. Atoms count as bonded within 1.22 times the sum of their covalent radii plus 0.1 Å, and hollows of different stacking aren't told apart. Wavenumbers are with the slab held still, so by the reduced mass the stretch of a bond to one of its atoms is too low, by up to about half where that atom is much the lighter.", "search": "The learned potential PET-MAD relaxed 40 starts, which were made by docking it at random sites. It then tried 16 changes to the lowest. Another learned potential relaxed 96 more starts. DFT relaxed 2 of the proposed structures.", "known_errors": ["Against 9 binding energies of H, O and small molecules on Ru, Rh and Ir, derived from measurements, the mean absolute error was 0.33 eV (29% of the mean size) in rev-vdW-DF2, 0.49 (43%) in r²SCAN+rVV10, 0.33 (29%) in optB88-vdW and 0.29 (25%) in RPBE. In rev-vdW-DF2, all of them were too strong. RPBE's error is mostly that of NH₃ and two alkanes, which it binds too weakly or not at all. In rev-vdW-DF2, 7 differences between them of over 0.2 eV (0.61 on average) were 25% off, and 100% had the right sign. So rev-vdW-DF2 missed our pass mark (0.2 eV and 25%, with differences under 50% off and 85% right in sign). Trends between faces are barely tested. No measured case had a halogen, a precursor or a large ligand, or was on Mo or a compound.", "In all 26 whole reactions that were checked against tabulated enthalpies (of metal halides, carbonyls and RuO₄), all four methods put the way from the gaseous precursor to the film too far uphill, by a mean 1.6 to 1.9 eV a molecule (47% to 57% of the mean size). Their spread doesn't show this error, and how it's shared among the steps is unknown.", "A random 75 early fragments were searched again, about three times as hard and from another seed. In rev-vdW-DF2 that found a state over 0.1 eV lower (3% of a mean formation energy) in 6 of them, by at most 0.8 eV. The larger ones among them had had about 50 to 65 starts on PET-MAD, where later ones have 112."], "formation_energy_eV": {"reaction": "Ti(solid) + CH4(g) → Ti(CH3)* + 0.5 H2(g)", "rev-vdW-DF2": 0.45, "r²SCAN+rVV10": 0.4, "optB88-vdW": 0.44, "RPBE": 0.7, "range": "0.30 eV, 60% of their mean size (0.05 eV without RPBE)", "signs": "agree"}, "in_rev-vdW-DF2": {"bonded": "Ti to 4 Al and 1 Ti; C to 1 Al", "bonds_to_the_slab_Å": {"Ti1–Ti(s)": [2.47], "Ti1–Al(s)": [2.65, 2.76, 2.76, 2.81], "C2–Al(s)": [2.2]}, "own_bonds_Å": {"Ti1–C2": 2.17, "C2–H3": 1.12, "C2–H4": 1.1, "C2–H5": 1.12}, "bader_charge_e": -0.02, "bader_charges_e": {"Ti1": 0.68, "C2": -0.72, "H3": -0.03, "H4": 0.05, "H5": -0.01}, "work_function_eV": {"clean": 4.29, "with_it": 3.92}, "d_band_centre_of_the_bonded_atoms_when_clean_eV": 1.13, "moment_of_the_cell_μB": 0.29, "largest_move_of_a_slab_atom_Å": 0.17, "wavenumbers_cm-1": "118 128 172 203 260 303 383 534 571 1134 1359 1391 2764 2839 3007", "poses_and_their_eV_above_it_on_the_structures_mesh": [["Ti to 4 Al and 1 Ti; C to 1 Al", 0.0], ["Ti to 4 Al and 1 Ti", 0.32]], "structure_Å": "Ti1 0.00 0.00 1.07; C2 1.40 -1.19 2.23; H3 1.45 -0.23 2.80; H4 2.24 -1.79 2.60; H5 0.47 -1.74 2.52; Ti(s) 0.04 0.02 -1.40; Al(s) 2.06 1.48 -0.01; Al(s) -2.20 1.41 0.02; Al(s) -2.18 -1.34 0.03; Al(s) 2.06 -1.38 0.13"}, "doubts": ["Some of these results are doubtful; see the notes after them."], "notes_on_the_results": {"doubts": ["It has a moment, but r²SCAN+rVV10 would make the whole slab a magnet. So that method ran without spin, and its energy includes rev-vdW-DF2's change with spin, of -0.01 eV.", "It has a moment in RPBE that differs from rev-vdW-DF2's by over 2 μB, so that energy may include the slab's own magnetism."]}, "run_times": ["a search for a fragment's poses with the learned potential PET-MAD (89 atoms): 190 s on 16 vCPUs (Intel Xeon).", "relaxations with a learned potential, and not DFT (89 atoms): 14 s on one shared H100.", "rev-vdW-DF2 relaxation of a slab, 3 runs (84 to 89 atoms): 24 to 299 s each on 16 vCPUs (AMD EPYC, Intel Xeon).", "rev-vdW-DF2 single point on a slab, with a search for lower electronic states, 4 runs (84 to 89 atoms): 22 to 759 s each on 16 vCPUs (AMD EPYC, Intel Xeon).", "r²SCAN+rVV10 single point on a slab, with a search for lower electronic states, 2 runs (84 to 89 atoms): 85 to 450 s each on 16 vCPUs (AMD EPYC, Intel Xeon).", "optB88-vdW single point on a slab, with a search for lower electronic states, 2 runs (84 to 89 atoms): 35 to 292 s each on 16 vCPUs (AMD EPYC).", "RPBE single point on a slab, with a search for lower electronic states, 2 runs (84 to 89 atoms): 26 to 796 s each on 16 vCPUs (AMD EPYC, Intel Xeon).", "rev-vdW-DF2 force constants of an adsorbate by finite differences in the DFT code (89 atoms): 647 s on 16 vCPUs (AMD EPYC)."]}